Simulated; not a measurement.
{"formula": "Ba2NiZrS5", "space_group": "Cmc2_1", "property": "lattice thermal conductivity", "of": {"temperature_K": 300}, "method": {"name": "the phonons' Boltzmann equation with three-phonon, four-phonon and isotope scattering but none by spins, and wave-like tunnelling between branches, on forces from r²SCAN+rVV10", "program": "The DFT code, phono3py 4.13 and FourPhonon 1.3, with our own scripts for the force constants", "known_error": "In our test of r²SCAN near 300 K on 44 crystals that are bonded in three dimensions, it lay typically 13% above single crystals' measured values and 50% above polycrystals', and one in ten was off by a factor of 2. None of those was a metal or a magnet, or held hydrogen."}, "notes": ["The crystal is taken as perfectly ordered, and any mixing of its elements on one kind of site, as in a solid solution, would usually lower the conductivity, and greatly if their masses differ widely.", "The conductivity is a mean over directions, for the perfect lattice as it is at 0 K, whether or not that survives to this temperature.", "The force constants were fitted to the forces in 40 randomly displaced supercells, with Born charges found by perturbation theory with PBEsol+U, on the crystal as relaxed in that, with a U of 6.2 eV on Ni.", "The strongest bonds set the cubic forces' share, which says little of a loosely held atom.", "The carriers' medians are weighted by the heat that each mode carries, and that of the free path needn't be the product of the other two. These medians follow whichever modes still carry the heat, so more scattering can raise them.", "The carriers' speed along a direction is only its part that way, and the figures that name no direction are of the mean.", "Branches are counted from the lowest at each wavevector.", "The phonons' mesh has 390 wavevectors, and a listed mode's share of the heat is that of all its equivalent wavevectors together. The modes nearest Γ also stand for the longer waves that the mesh misses, so their shares, and those of the lowest frequencies, depend on the mesh.", "Tunnelling between branches is in the conductivity, and is left out of the shares of the heat and of the medians.", "An element's sites are numbered in the order in which the structure lists them.", "The heat capacity and the diffusivity too are the vibrations' alone.", "Wavevectors q are in the reciprocal axes of the conventional cell. After ≡ comes the shortest equivalent one.", "The remaining notes are on the crystal's structure and ground state.", "r²SCAN's large moments can open a gap in a chalcogenide or pnictide of Fe, Co or Ni that is really a metal, as FeSe is, though a real gap may also be over twice as wide.", "r²SCAN+rVV10 can choose the wrong magnetic order, or give one to a crystal that really has none."], "values": {"conductivity_W_per_m_K": 1.9, "conductivity_by_axis_W_per_m_K": {"a": 3.6, "b": 0.99, "c": 1.2}, "isotopically_pure_conductivity_W_per_m_K": 2.0, "conductivity_in_100_nm_grains_W_per_m_K": 1.5, "conductivity_by_axis_within_one_100_nm_grain_W_per_m_K": {"a": 2.9, "b": 0.68, "c": 0.88}, "frequency_below_which_heat_is_carried_in_100_nm_grains_cm-1": {"50%": 51, "90%": 111}, "percent_of_heat_by_the_lowest_three_branches_in_100_nm_grains": 46, "lattice_thermal_diffusivity_mm2_per_s": 1.2, "isochoric_heat_capacity_MJ_per_m3_K": 1.57, "heat_carriers": {"median_free_path_nm": 21, "median_speed_km_per_s": 2.0, "median_lifetime_ps": 9.8, "percent_of_heat_capacity_that_carries_half_the_heat": 1.1}, "heat_carriers_along_the_best_direction": {"median_speed_km_per_s": 1.7, "median_lifetime_ps": 7.3, "percent_of_heat_capacity_that_carries_half_the_heat": 1.5}, "heat_carriers_along_the_worst_direction": {"median_speed_km_per_s": 1.6, "median_lifetime_ps": 19, "percent_of_heat_capacity_that_carries_half_the_heat": 0.12}, "frequency_below_which_heat_is_carried_cm-1": {"50%": 41, "90%": 104}, "percent_of_heat_by_frequency_cm-1": {"0 to 20": 13, "20 to 40": 34, "40 to 60": 20, "60 to 80": 12, "80 to 100": 10, "100 to 120": 5, "120 to 140": 1, "140 to 160": 1, "over 160": 4}, "percent_of_heat_by_branch": {"1": 19, "2": 22, "3": 16, "4": 8, "5": 4, "6": 2, "7 to 54": 30}, "modes_that_carry_the_most_heat": [{"branch": 3, "at": "q = (0, 0, 1/5)", "equivalent_wavevectors": 2, "frequency_cm-1": 20, "speed_km_per_s": 3.7, "lifetime_ps": 49, "percent_of_heat": 2.9}, {"branch": 1, "at": "q = (1/13, 0, 1/5)", "equivalent_wavevectors": 4, "frequency_cm-1": 20, "speed_km_per_s": 2.3, "lifetime_ps": 56, "percent_of_heat": 2.6}, {"branch": 2, "at": "q = (0, 1/3, 0)", "equivalent_wavevectors": 2, "frequency_cm-1": 18, "speed_km_per_s": 2.7, "lifetime_ps": 58, "percent_of_heat": 2.5}, {"branch": 2, "at": "q = (1/13, 0, 0)", "equivalent_wavevectors": 2, "frequency_cm-1": 18, "speed_km_per_s": 2.8, "lifetime_ps": 55, "percent_of_heat": 2.5}, {"branch": 4, "at": "q = (1/13, 1/3, 1/5)", "equivalent_wavevectors": 8, "frequency_cm-1": 45, "speed_km_per_s": 3.7, "lifetime_ps": 9.8, "percent_of_heat": 2.2}, {"branch": 3, "at": "q = (1/13, 0, 0)", "equivalent_wavevectors": 2, "frequency_cm-1": 32, "speed_km_per_s": 4.7, "lifetime_ps": 17, "percent_of_heat": 2.1}, {"branch": 3, "at": "q = (0, 1/3, 0)", "equivalent_wavevectors": 2, "frequency_cm-1": 23, "speed_km_per_s": 3.4, "lifetime_ps": 33, "percent_of_heat": 2.1}, {"branch": 3, "at": "q = (0, 1/3, 1/5)", "equivalent_wavevectors": 4, "frequency_cm-1": 30, "speed_km_per_s": 3.3, "lifetime_ps": 21, "percent_of_heat": 2.0}], "heat_capacity_weighted_anharmonic_linewidth_percent_of_frequency": 2.8, "cubic_forces_at_classical_thermal_displacements_percent_of_harmonic": 20, "four_phonon_percent_of_heat_carrying_phonons_scattering": 10, "tunnelling_percent_of_conductivity": 9}, "structure": {"cell": {"a": 4.028, "b": 17.356, "c": 12.574}, "sites": [["Ba", "4a", 0, 0.1223, 0], ["Ba", "4a", 0, 0.1184, 0.364], ["Ni", "4a", 0, 0.4375, 0.1098], ["Zr", "4a", 0, 0.1964, 0.6922], ["S", "4a", 0, 0.0466, 0.6879], ["S", "4a", 0, 0.3019, 0.3254], ["S", "4a", 0, 0.3101, 0.053], ["S", "4a", 0, 0.3392, 0.6825], ["S", "4a", 0, 0.4972, 0.9505]], "relaxed_in": "r²SCAN+rVV10", "starting_structure": "a calculated one from the Alexandria database"}, "ground_state": {"method": "r²SCAN+rVV10", "program": "dft", "energy_above_hull_meV_per_atom": 55, "magnetic_order": "antiferromagnetic"}, "notes_on_the_results": {"notes": ["The forces are those of the antiferromagnetic state that was calculated, at 0 K. Its spins then have less symmetry than the crystal, so the fit averages the force constants over their domains, and misses the harmonic forces by 0.3%. Heat that the spins carry is left out, and so is their scattering of phonons. That scattering would lower the lattice's part, above all where the spins are disordered. In our test at 300 K, MnF₂, MnO and MnTe, and NiO and Fe₂O₃ with a U, came out at 0.7 to 1.4 times their measured conductivities, but Cr₂O₃ at 3.4 times.", "The conductivity would be 12% higher without four-phonon scattering, and 4% lower in the relaxation-time approximation.", "Our own correction for the longest sound waves, which phono3py's mesh samples poorly, gives 12% of the conductivity.", "The grains' walls are taken to scatter every phonon. The conductivity in grains includes 0.18 W/(m K) of tunnelling, which was calculated again with the walls' scattering added to the modes' widths. The values by axis within one grain include tunnelling.", "Tunnelling isn't calculated again for the mean values without four-phonon scattering and with one isotope of each element, but is held at 0.17 W/(m K).", "By the fitted force constants, the lowest optical mode at Γ is 39 cm⁻¹, with 51% of its kinetic energy on Ba (28% on Ba2 and 24% on Ba1), 29% on S (12% on S1) and 12% on Ni; and the lowest mode of the waves that double the cell, at the zone-boundary point q = (1, 0, 0) ≡ (0, 1, 0), is 21 cm⁻¹, moving the atoms mostly along c, with 66% of its kinetic energy on Ba (35% on Ba1 and 31% on Ba2), 17% on S and 15% on Zr. Under 40 cm⁻¹ the fit can be off by tens of cm⁻¹, and can hide a weak instability. A mode can be low because its atoms are heavy, so these shares needn't show which atom is held most loosely.", "A separate calculation of its harmonic spectrum, by frozen waves, found no imaginary mode at its own wavevectors."]}, "run_times": {"this_property": ["Drawing of randomly displaced supercells: 2 s on 4 vCPUs (AMD EPYC).", "r²SCAN+rVV10 single point, 42 runs (spin-polarised): from 1.9 min (108 atoms, 2×2×2 k-mesh) to 20 min (180 atoms, 6 k-points) on 16 vCPUs, summing to 6.2 h.", "r²SCAN+rVV10 single point, 2 runs (180 atoms, 12 k-points, spin-polarised): 10 to 12 min each on 32 vCPUs (Intel Xeon).", "PBEsol+U single point, 2 runs (36 atoms, 12 k-points, spin-polarised): 2.0 to 2.2 min each on 4 vCPUs (Intel Xeon).", "PBEsol+U single point, 2 runs (36 atoms, spin-polarised): 49 s (64 k-points) and 1.8 min (48 k-points) on 16 vCPUs.", "PBEsol+U search for the lowest filling of the orbitals (36 atoms, 4 k-points, spin-polarised, light settings): 6.6 min on 4 vCPUs (Intel Xeon).", "PBEsol+U relaxation (36 atoms, 24 k-points, spin-polarised, 7 steps): 60 s on 16 vCPUs (AMD EPYC).", "PBEsol+U single point with band energies, 3 runs (36 atoms, 48 k-points, spin-polarised): from 46 s (bands at 19 k-points) to 2.5 min (bands at 31 k-points) on 16 vCPUs, summing to 5.0 min.", "PBEsol+U DFPT permittivity and Born charges with their ground state (36 atoms, 48 k-points, 120-point k-mesh for the density and further k-points of its own for the field's response, spin-polarised): 13 min on 32 vCPUs (Intel Xeon).", "phono3py and FourPhonon, phonon Boltzmann transport with three-phonon scattering and randomly sampled four-phonon processes, after a fit of force constants to given forces (18 atoms, 390 three-phonon q-points): 5.0 min on 16 vCPUs (AMD EPYC).", "Together these used 123 vCPU-hours."]}}